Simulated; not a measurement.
{"formula": "SrMo3(BO3)4", "space_group": "P1", "property": "electronic permittivity and Born charges", "method": {"name": "HSE06 perturbation theory, with the ions held, on the structure from r²SCAN+U (U = 2.7 eV on Mo), in its magnetic order", "program": "dft", "known_error": "In our tests of HSE06 on 15 magnetic insulators, beside four in which it gave no value or didn't finish, the electronic permittivity was typically 6% from the measured one, and no crystal's mean error was much over 10%, except in two compounds of Eu, whose values were 20 and 51% too high, but no tested crystal had a moment on a 4d or 5d metal."}, "notes": ["The indices and the reflectance, at normal incidence, hold well below the gap and above the vibrations, and the polarisability is by Clausius and Mossotti's relation. A single permittivity is a mean over directions, and the single index and the reflectance follow from the mean electronic permittivity. The principal indices are listed lowest first, and the birefringence is their spread.", "Tensors have x along a and y in the plane of a and b, and a Born tensor is that of the atom at its site's listed position, with a row for each direction of the field. An element's sites are numbered in the structure's order.", "The structure's stability wasn't tested in HSE06.", "The remaining notes are on the crystal's structure and ground state.", "The gap in r²SCAN+U may be too narrow, but a U on Mo or W can also open a gap in a crystal that is really a metal.", "r²SCAN+U can choose the wrong magnetic order, or give one to a crystal that really has none.", "With a U, an order of the d orbitals can distort a crystal far more than it really does."], "caution": "Some of these results are doubtful; see the notes after them.", "values": {"electronic_permittivity": 4.03, "refractive_index": 2.01, "principal_refractive_indices": [1.964, 2.002, 2.056], "birefringence": 0.091, "reflectance_below_the_gap": 0.112, "electronic_polarisability_Å3_per_formula_unit": 26.8, "electronic_permittivity_tensor": [[4.13, -0.14, 0.07], [-0.14, 3.95, 0.01], [0.07, 0.01, 4.01]], "born_charges_e": [{"site": "Sr", "mean": 2.62, "tensor": [[2.58, 0.01, 0.02], [-0.02, 2.59, 0.02], [0, 0.05, 2.69]]}, {"site": "Mo1", "mean": 3.39, "tensor": [[3.31, 0.23, 0.13], [0.13, 3.7, 0.13], [0.3, 0.16, 3.16]]}, {"site": "Mo2", "mean": 3.37, "tensor": [[3.59, 0.31, 0.17], [0.29, 3.26, 0.2], [0.12, 0.18, 3.27]]}, {"site": "Mo3", "mean": 5.21, "tensor": [[5.68, -0.19, 0.24], [-0.19, 5.56, 0.49], [0.43, 0.54, 4.4]]}, {"site": "B1", "mean": 2.86, "tensor": [[4.16, -0.79, -0.53], [-0.22, 2.09, -0.85], [-0.05, -1.39, 2.31]]}, {"site": "B2", "mean": 2.73, "tensor": [[2.47, -0.59, -0.8], [-1.01, 3.66, -0.78], [-0.99, -0.55, 2.06]]}, {"site": "B3", "mean": 2.69, "tensor": [[3.06, -0.82, -0.91], [-0.72, 2.69, -1.19], [-0.98, -1.41, 2.32]]}, {"site": "B4", "mean": 2.44, "tensor": [[2.95, -0.62, -0.8], [-0.56, 2.76, -1.11], [-0.65, -0.79, 1.62]]}, {"site": "O1", "mean": -2.05, "tensor": [[-1.34, 0.21, 0.06], [0.06, -1.82, 0.68], [0.18, 0.87, -2.98]]}, {"site": "O2", "mean": -2.06, "tensor": [[-2.78, 0.43, -0.1], [0.57, -2.47, -0.09], [-0.07, -0.2, -0.94]]}, {"site": "O3", "mean": -2.37, "tensor": [[-4.52, 0.28, -0.4], [0.25, -1.51, 0.02], [-0.69, 0.18, -1.06]]}, {"site": "O4", "mean": -2.03, "tensor": [[-2.81, 0.54, -0.1], [0.58, -2.41, -0.07], [-0.13, -0.03, -0.86]]}, {"site": "O5", "mean": -1.97, "tensor": [[-1.88, -0.05, 0.56], [0.09, -1.3, 0.43], [0.68, 0.35, -2.72]]}, {"site": "O6", "mean": -2.28, "tensor": [[-1.12, 0.11, 0.26], [0.3, -3.56, 0.42], [0.22, 0.27, -2.16]]}, {"site": "O7", "mean": -2.11, "tensor": [[-0.93, 0.31, 0.19], [0.15, -2.67, 0.62], [0.27, 0.72, -2.73]]}, {"site": "O8", "mean": -2.26, "tensor": [[-1.78, 1.02, 0.15], [0.79, -4.05, -0.32], [0.16, -0.22, -0.95]]}, {"site": "O9", "mean": -2.02, "tensor": [[-2.55, -0.22, 0.61], [-0.15, -0.94, 0.45], [0.62, 0.41, -2.57]]}, {"site": "O10", "mean": -1.99, "tensor": [[-3.16, -0.23, 0.25], [-0.24, -1.23, 0.31], [0.27, 0.21, -1.58]]}, {"site": "O11", "mean": -2.2, "tensor": [[-3.71, -0.31, 0.68], [-0.32, -1.12, 0.3], [0.21, 0.24, -1.79]]}, {"site": "O12", "mean": -1.98, "tensor": [[-1.23, 0.37, 0.3], [0.21, -3.24, 0.35], [0.13, 0.39, -1.48]]}]}, "structure": {"cell": {"a": 6.252, "b": 6.254, "c": 6.315, "alpha": 103.46, "beta": 102.97, "gamma": 103.09}, "sites": [["Sr", "1a", 0, 0, 0], ["Mo", "1a", 0.0044, 0.5495, 0.4474], ["Mo", "1a", 0.4509, 0.9985, 0.5551], ["Mo", "1a", 0.5583, 0.4411, 0.9992], ["B", "1a", 0.0598, 0.5001, 0.9404], ["B", "1a", 0.4995, 0.9401, 0.062], ["B", "1a", 0.5048, 0.4975, 0.4998], ["B", "1a", 0.9463, 0.0553, 0.5019], ["O", "1a", 0.0345, 0.6207, 0.7919], ["O", "1a", 0.0883, 0.9134, 0.5036], ["O", "1a", 0.2276, 0.3925, 0.9805], ["O", "1a", 0.3655, 0.6368, 0.5005], ["O", "1a", 0.3772, 0.965, 0.2103], ["O", "1a", 0.5114, 0.0912, 0.9268], ["O", "1a", 0.512, 0.364, 0.646], ["O", "1a", 0.6079, 0.7726, 0.0223], ["O", "1a", 0.6389, 0.4894, 0.3533], ["O", "1a", 0.8002, 0.039, 0.6316], ["O", "1a", 0.9076, 0.4884, 0.0762], ["O", "1a", 0.9646, 0.1997, 0.3716]], "relaxed_in": "r²SCAN+U (U = 2.7 eV on Mo)", "starting_structure": "a calculated one from the Alexandria database"}, "ground_state": {"method": "r²SCAN+U", "program": "dft", "energy_above_hull_meV_per_atom": 53, "magnetic_order": "antiferromagnetic"}, "notes_on_the_results": {"notes": ["Where the gap without exact exchange is narrow or closed, as it is here, HSE06's electronic permittivity can be far off.", "The remaining notes are on the crystal's structure and ground state.", "The crystal's structure is within 0.1 Å of space group C2.", "The crystal's relaxation began in space group R32 with 20 atoms in the primitive cell, and didn't keep that symmetry.", "Against the structure on which the magnetic orders were first compared, the lowest one's relaxation shifts atoms by up to 0.11 Å.", "A U works against bonds between atoms of Mo or W, and favours moments in their place. In this crystal, atoms of Mo or W have moments, and their polyhedra share edges or faces. Not all such neighbours really bond. But if these do, their moments, their couplings and the gap may be false, and a form with shorter bonds may be more stable. An oxide may also seem much more stable than it is: of 36 with such moments, the U lowered the energy above the hull in 28, and by over 100 meV per atom in 11."]}, "run_times": {"this_property": ["HSE06 single point (40 atoms, 24 k-points, spin-polarised): 28 min on 16 vCPUs (AMD EPYC).", "HSE06 DFPT permittivity and Born charges with their ground state (40 atoms, 24 k-points, further k-points of its own for the field's response, spin-polarised): 19 min on 32 vCPUs (AMD EPYC).", "Together these used 18 vCPU-hours."]}}